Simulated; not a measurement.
{"formula": "AgAlGe2O6", "space_group": "C2/c", "property": "point defect", "of": {"defect": "Ag vacancy"}, "method": {"name": "r²SCAN supercell at one k-point, searched from several starting structures in PBEsol, corrected for its size, and set against HSE06's band edges", "program": "VASP 6.6.1, with our DFT code for the band edges and the permittivity, and pydefect 0.10.1 for the correction", "known_error": "This sort of defect wasn't checked systematically, but donors' levels deeper than 0.1 eV were 0.4 eV from measured ones on average, and anion vacancies' 0.6 eV, and localised holes were up to 0.8 eV too deep; formation energies were 0.5 eV off for Schottky and Frenkel pairs, nearly all in halides, and a like calculation of neutral oxygen vacancies was 0.8 eV off."}, "notes": ["Charges from +1 to −1 were calculated, in a supercell of 80 atoms whose images lie 10.2 Å apart. There, at one mean-value k-point, away from Γ, VASP relaxed six defect structures with PBEsol, and then, with r²SCAN, the best at each charge that the defect held. A relaxation stops, often at its first step in the second functional, once it is predicted to gain under 4 meV more in the first or 8 meV in the second, and that gain is counted. One that runs out of steps may have up to 50 meV left. The size correction (after Kumagai and Oba) uses a static permittivity of 6.1 to 8.9 by axis.", "The remaining notes are on the crystal's structure and ground state.", "r²SCAN puts Cu's and Ag's filled d levels too high, so such a compound's gap is typically 0.8 to 1.5 eV too narrow, and can close."], "caution": "Some of these results are doubtful; see the notes after them.", "values": {"host_band_gap_eV": 3.24, "stable_charges": [0, -1], "further_charges_may_be_stable": true, "transition_levels": [{"charges": "0/-1", "above_valence_band_eV": 1.37, "below_conduction_band_eV": 1.87, "kind": "hole localised at the defect"}], "formation_energy_with_fermi_level_at_valence_band_top_eV": {"0": 0.36, "-1": 1.73}, "formation_energy_with_fermi_level_in_mid_gap_eV": 0.11, "growth_for_these_energies": {"chemical_potentials_from_elements_at_0_K_eV": {"Ag": 0.0}, "in_equilibrium_with": ["the phases into which the crystal would decompose, in its place", "elemental Ag", "solid GeO₂ from the Materials Project", "solid AgAlO₂ from the Materials Project", "solid Al₂GeO₅ (structure by analogy)"]}, "unpaired_electrons": {"0": 1, "-1": 0}, "capture_of_a_carrier": {"charge_before": 0, "captures": "electron", "zero_phonon_line_eV": 1.87, "relaxation_energy_eV": 0.87, "mean_phonon_energy_meV": 67, "huang_rhys_factor": 13.0, "classical_barrier_to_nonradiative_capture_eV": 0.29, "emission_peak_if_radiative_eV": 1.0, "emission_width_at_300_K_eV": 0.61}}, "structure": {"cell": {"a": 9.997, "b": 10.932, "c": 5.432, "beta": 112.04}, "sites": [["Ag", "4e", 0, 0.0978, 0.25], ["Al", "4e", 0, 0.7855, 0.25], ["Ge", "8f", 0.1907, 0.417, 0.1875], ["O", "8f", 0.0928, 0.2894, 0.045], ["O", "8f", 0.1233, 0.1125, 0.6932], ["O", "8f", 0.1537, 0.4577, 0.4688]], "relaxed_in": "r²SCAN", "starting_structure": "a calculated one from the Alexandria database"}, "ground_state": {"method": "r²SCAN", "program": "our DFT code", "energy_above_hull_meV_per_atom": 75, "magnetic_order": "none"}, "notes_on_the_results": {"notes": ["Aligned by the mean electrostatic potential, HSE06's valence-band top lies 0.90 eV below r²SCAN's, and its conduction-band bottom 0.40 eV above r²SCAN's, whose gap is 1.94 eV with the supercell's settings. Unless it is said below, a deep level stays put while those edges move, so its depth changes by that edge's shift.", "At the level (0/−1) the hole is localised on a single Ag (one with 4 O neighbours). Its energy is taken from the orbital that it empties, in the distorted cell with that orbital filled, since r²SCAN would spread it out, and moves with the valence-band top from r²SCAN to HSE06. It isn't known whether the defect can turn positive, since no starting structure put a second hole into the first one's distortion.", "At a charge of −1, its 6 nearest O (at first 2.26 to 2.69 Å away) move by under 0.05 Å on average. At a charge of 0 the defect has the localised hole. 74% of its orbital is on one Ag, with 6% on one O nearby. The Ag's 4 bonds to O, of 2.25 to 2.64 Å, shorten by between 0.05 and 0.15 Å.", "By these energies the crystal can't form from O₂ at 1000 K and 1 bar (−1.10 eV for O), so, of the growths that its competing phases allow, the one that needs the least of that gas is taken, whether or not it is the best. These energies put the crystal 75 meV per atom above its competing phases of other formulas, so it is taken as level with them, which narrows the chemical potentials' range or fixes them.", "At a charge of 0 the defect can capture an electron from the conduction-band bottom, which frees 1.87 eV. The atoms then move, by 2.7 amu^½ Å in mass-weighted distance, and give 0.87 eV to phonons, so the emission peaks at 1.00 eV. Of that relaxation, 0.31 eV is the correction for the cell's size, mostly for the ions' polarisation beyond it. The motion and its forces are only those within the cell. By the forces that set off that motion, the phonons' mean energy is 67 meV, and so the Huang–Rhys factor is 13. That makes the band 0.57 eV wide at half its height in the cold, and 0.61 eV at 300 K. The two states' parabolas cross 0.29 eV up, which is the classical barrier to capture without light. Any error in HSE06's gap passes into these energies. Stiff modes rule the phonons' mean energy, so the Huang–Rhys factor is a lower bound. In our tests in GaN, this method's emission peaks were 0.15 to 0.9 eV too low.", "By this method a hole also traps itself in the perfect crystal, by 0.72 eV, so no more than the rest of its depth binds it to the defect.", "With the Fermi level less than 1.51 eV below the conduction-band bottom its energy is below zero, so it would form until it had pushed the Fermi level back. No growth is in equilibrium with so unstable a crystal. Its own atoms' chemical potentials are on average 0.07 eV higher than those that are used, and one element's may be many times that, which would shift the formation energies, but not the levels.", "HSE06 often makes so wide a gap too narrow, by a few tenths of an eV or, in the widest, by over 2 eV, so levels may lie further from one edge or both than is given, and one just inside the true gap may be missed. The edges' error also passes into the formation energies of charged states, and of those with a shallow or localised carrier."]}, "run_times": {"this_property": ["Our DFT code, r²SCAN single point (20 atoms, 36 k-points): 11 s on 4 vCPUs (AMD EPYC).", "Our DFT code, HSE06 single point with band energies (20 atoms, 36 k-points, bands at 1 k-point): 84 s on 16 vCPUs (AMD EPYC).", "Our DFT code, r²SCAN single point with band energies (20 atoms, 75 k-points, bands at 4 k-points): 15 s on 4 vCPUs (AMD EPYC).", "Our DFT code, r²SCAN DFPT Γ-point phonons, permittivity and Born charges with their ground state (20 atoms, 60 k-points, further k-points of its own for the field's response): 91 s on 16 vCPUs (AMD EPYC).", "pydefect, finite-size charge corrections, 11 runs: 2 to 3 s each on 4 vCPUs (AMD EPYC), summing to 27 s.", "Its runs, timed or not, include those on the perfect crystal, and any on an element, but not those behind its hull of competing phases."]}}